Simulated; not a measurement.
{"formula": "LiAg2YBr6", "space_group": "R-3", "property": "band gap", "method": {"name": "HSE06, without phonons or spin–orbit coupling, but for the values that name the coupling", "program": "dft"}, "notes": ["HSE06's band edges were sought on its k-mesh, at points where the ground state's bands lie at or near their edges, and where its own levels pointed to a narrower gap. So a place that symmetry doesn't fix is usually taken from those bands, and is only rough.", "Coordinates of k are in the reciprocal axes of the conventional cell."], "values": {"band_gap_eV": 4.23, "gap_type": "indirect", "valence_top_at": "near k = (0.15, −0.04, 0.52)", "conduction_bottom_at": "Γ", "least_direct_gap_eV": 4.3, "least_direct_gap_at": "Γ", "band_gap_with_spin_orbit_eV": 4.19}, "structure": {"cell": {"a": 6.979, "c": 19.109}, "sites": [["Li", "3a", 0, 0, 0], ["Ag", "6c", 0, 0, 0.1828], ["Y", "3b", 0, 0, 0.5], ["Br", "18f", 0.002, 0.3532, 0.7478]], "relaxed_in": "r²SCAN+rVV10", "starting_structure": "a calculated one from the Alexandria database"}, "ground_state": {"method": "r²SCAN+rVV10", "program": "dft", "energy_above_hull_meV_per_atom": 18, "band_gap_eV": 3.4, "magnetic_order": "none"}, "notes_on_the_results": {"notes": ["At their nearest, the two edges' k-points lie 0.22 Å⁻¹ apart.", "The gap with spin–orbit coupling is HSE06's, less the 0.04 eV that the coupling takes from the gap in r²SCAN on this structure.", "The remaining notes are on the crystal's structure and ground state.", "The crystal's relaxation began in space group R3 with 10 atoms in the primitive cell, and ended within 0.03 Å of the higher symmetry of space group R-3."], "on_the_method": {"known_error": "In our tests on ten ionic halides to which it gave 4 to 6 eV, HSE06 was 1.1 to 2.6 eV narrower than the measured band gap."}}, "run_times": {"this_property": ["HSE06 single point with band energies (10 atoms, 25 k-points, bands at 6 k-points): 54 s on 16 vCPUs (Intel Xeon).", "r²SCAN single point, 2 runs (10 atoms): 8 s (50 k-points) and 27 s (162 k-points) on 4 vCPUs (Intel Xeon).", "r²SCAN single point with band energies, 3 runs (10 atoms, 50 k-points): from 17 s (bands at 33 k-points) to 21 s (bands at 41 k-points) on 4 vCPUs (Intel Xeon), summing to 55 s.", "r²SCAN+SOC single point with band energies (10 atoms, 50 k-points, with a search for the band edges over many further k-points): 8 s on 16 vCPUs (Intel Xeon).", "Together these used 23 vCPU-minutes.", "Of these, the runs added for a study of the band edges with spin–orbit coupling (methods run: r²SCAN, r²SCAN+SOC) used 8.1 vCPU-minutes.", "A calculation may also rest on runs that weren't added for it."]}}